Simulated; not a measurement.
{"formula": "Ba3Sr2", "space_group": "R-3m", "property": "electric field gradients and quadrupole couplings", "method": {"name": "r²SCAN", "program": "dft", "known_error": "In our tests on 74 crystals, none a known magnet or with a U, 83 quadrupole couplings lay typically 10% from the measured ones, but small ones can be far off, and in four salts with nearly degenerate d orbitals Fe's Mössbauer splittings were mostly 1.6 to 3 times too large."}, "caution": "Some of these results are doubtful; see the notes after them.", "values": {"sites": null}, "structure": {"cell": {"a": 4.507, "c": 54.888}, "sites": [["Ba", "3a", 0, 0, 0], ["Ba", "6c", 0, 0, 0.202], ["Sr", "6c", 0, 0, 0.3992]], "relaxed_in": "r²SCAN", "starting_structure": "a calculated one from the Alexandria database"}, "ground_state": {"method": "r²SCAN", "program": "dft", "energy_above_hull_meV_per_atom": 13, "magnetic_order": "antiferromagnetic"}, "notes_on_the_results": {"notes": ["The run for the nuclei lost most of the crystal's weak moments, so its values aren't those of the magnetic state.", "The gradients are for atoms at rest. Vzz is the tensor's principal value of largest size, in 10²¹ V/m², and η its asymmetry. C_Q is the size of eQVzz/h, for ¹³⁷Ba, which has spin 3/2 and Q = +236 mb (Stone, IAEA, INDC(NDS)-0833, 2021). A site's number counts its element's sites in the structure's order. None is given as a value, since a gradient at Ba didn't settle.", "The gradient at Ba1 didn't settle, since its Vzz of about −1.91 changes by 1.88 on a coarser mesh of k-points.", "At Ba2, Vzz = −2.26 along c and η = 0, so ¹³⁷Ba has C_Q = 12.9 MHz and its NQR line at 6.44 MHz. A coarser mesh of k-points changes it by 17%.", "Vzz at other sites: Sr +0.15. Vzz at Sr is unsure, since it changes much with the k-points.", "At another element's site that isn't called unsure, a coarser mesh of k-points may change the gradient by up to a quarter, or by 0.04 × 10²¹ V/m² where it is small.", "The remaining notes are on the crystal's structure and ground state.", "DFT often gives a metal weak moments that the real one lacks, so this one's may not be real."]}, "run_times": {"this_property": ["r²SCAN single point with electric field gradients, 3 runs (10 atoms, spin-polarised): from 2.5 min (784 k-points) to 7.1 min (400 k-points) on 16 vCPUs (AMD EPYC), summing to 15 min."]}}